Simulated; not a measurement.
{"formula": "Ca2Pd3InGa4", "space_group": "P-4m2", "property": "optical response and colour of a metal", "method": {"name": "r²SCAN", "program": "dft", "known_error": "In our tests on 21 metals, its reflectance near 633 nm missed the measured one by 4 percentage points in the median, but by 19 to 28 in copper, TiN and AuAl₂, and in an earlier test by 38 in VN."}, "notes": ["The spectrum is that of independent particles, without local fields or spin–orbit coupling. The free electrons' damping isn't calculated, but taken as 0.1 eV. The transitions between bands are smeared by 0.1 eV, and their lifetimes, which would smooth peaks and dips, are left out.", "A reflectance is a flat surface's at normal incidence, and the colour is that of its mirror reflection in daylight. They and ε are means over polarisations. The film is free-standing and has that mean ε, and the sunlight is AM1.5G. The sphere is far smaller than the wavelength, and a value for a range is a mean over photon energy.", "The lowest plasmon is taken as the first energy at which ε₁ rises through zero with an ε₂ under 2, or under 5 if that zero is sharp. The strongest peak of energy loss can lie far higher. Over 8 eV ε₁ often grazes zero, so the plasmon can be many eV wide, and another zero could have counted. Its energy hasn't been tested against measurement."], "values": {"unscreened_plasma_energy_of_free_electrons_eV": 5.26, "least_unscreened_plasma_energy_over_polarisations_eV": 3.48, "polarisation_of_plasmon_and_onset": "across c", "lowest_plasmon_eV": 12.6, "interband_onset_eV": null, "reflectance_percent": {"450 nm": 56, "550 nm": 62, "633 nm": 75, "650 nm": 76}, "permittivity_at_633_nm": {"ε1": -13, "ε2": 9.0}, "interband_ε2": {"0.5 eV": 92, "0.75 eV": 46, "1 eV": 32, "1.25 eV": 25, "1.5 eV": 18, "2 eV": 8.2, "3 eV": 5.0, "5 eV": 5.5}, "plasmonic_quality_−ε1/ε2_at_633_nm": 1.4, "colour_CIELAB": {"L*": 85, "a*": 4, "b*": 10, "C*": 11}, "sunlight_absorbed_by_an_opaque_piece_percent": 28, "daylight_through_a_10_nm_film_percent": 42, "width_of_hyperbolic_range_eV": 0.0, "absorption_of_a_small_sphere_in_water_um2_per_um3": {"400 to 700 nm": 32, "700 to 1350 nm": 3.5}, "mean_interband_ε2_from_800_to_2500_nm": 37}, "structure": {"cell": {"a": 4.229, "c": 11.004}, "sites": [["Ca", "2g", 0, 0.5, 0.2588], ["Pd", "1a", 0, 0, 0], ["Pd", "2g", 0, 0.5, 0.6261], ["In", "1b", 0.5, 0.5, 0], ["Ga", "1c", 0.5, 0.5, 0.5], ["Ga", "1d", 0, 0, 0.5], ["Ga", "2g", 0, 0.5, 0.8504]], "relaxed_in": "r²SCAN", "starting_structure": "a calculated one from the Alexandria database"}, "ground_state": {"method": "r²SCAN", "program": "dft", "energy_above_hull_meV_per_atom": 53, "magnetic_order": "none"}, "notes_on_the_results": {"notes": ["The free electrons' plasma energy is 5.26 eV (5.9 across c and 3.5 along c). The plasmon is given for light polarised across c, where the crystal conducts best. That polarisation's ε₁ first rises through zero at 4.37 eV, but with an ε₂ of 5.9 that is too damped to count as a plasmon. The lowest zero that is sharp, or has little loss, is the plasmon at 12.60 eV.", "Up to 8 eV, the mean ε₂ of the transitions between bands has local peaks of 7.9 at 3.7 eV and 4.4 at 7.0 eV. For light polarised across c, the ε₂ of the transitions between bands is already over 1 at 0.3 eV, the lowest energy that is looked at, so no onset is given. A clear window, in which it stays under 1 just above the plasmon, is looked for only where the plasmon lies under 5 eV.", "At 633 nm, depending on the polarisation, it reflects 74% across c and 77% along c, a contrast of 3 points.", "Between 0.5 and 5 eV, a small sphere of it in water absorbs with its most prominent peak at 2.89 eV, where its cross-section for each volume is 57 μm² per μm³ and ε is −1.9 + 4.2i for the polarisation that absorbs most. By 5 eV that cross-section has risen further, to 89. The sphere's plasmon needs ε₁ near −3.5 and a small ε₂.", "From 3.01 eV to 3.71 eV, ε₁ is negative for one polarisation and positive for another, and that is the widest of several such stretches. But to count as hyperbolic it has to be larger in size than ε₂ in both, and no such range is 0.05 eV wide. Within that stretch it comes nearest at 3.18 eV, where ε is −1.5 + 5.6i across c and 1.6 + 6.2i along c."]}, "run_times": {"this_property": ["r²SCAN single point with independent-particle optics (10 atoms, 300 k-points, 75-point k-mesh for the optics, 156 bands, k·p interpolation between the k-points): 90 s on 4 vCPUs (AMD EPYC)."]}}